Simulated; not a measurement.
{"formula": "Y2Te4O11", "space_group": "C2/c", "property": "electronic permittivity and Born charges", "method": {"name": "HSE06 perturbation theory, with the ions held, on the structure from r²SCAN", "program": "dft", "known_error": "In our tests of HSE06 on 19 crystals without moments, the electronic permittivity was typically 2% from the measured one, and at worst 35% too low."}, "notes": ["Those differ slightly, which adds to the error of any difference between the runs, and can by itself fail a check.", "The indices and the reflectance, at normal incidence, hold well below the gap and above the vibrations, and the polarisability is by Clausius and Mossotti's relation. A single permittivity is a mean over directions, and the single index and the reflectance follow from the mean electronic permittivity. The principal indices are listed lowest first, and the birefringence is their spread.", "Tensors have x along a and y in the plane of a and b, and a Born tensor is that of the atom at its site's listed position, with a row for each direction of the field. An element's sites are numbered in the structure's order.", "The structure's stability wasn't tested in HSE06.", "The values leave out spin–orbit coupling.", "The remaining notes are on the crystal's structure and ground state.", "The gap in r²SCAN is typically 20 to 30% too narrow, by our tests."], "caution": "Some of these results are doubtful; see the notes after them.", "structure": {"cell": {"a": 12.41, "b": 5.129, "c": 16.137, "beta": 105.62}, "sites": [["Y", "8f", 0.1188, 0.2487, 0.0367], ["Te", "8f", 0.121, 0.2206, 0.6985], ["Te", "8f", 0.1287, 0.2194, 0.3744], ["O", "4e", 0, 0.652, 0.25], ["O", "8f", 0.0242, 0.0813, 0.5959], ["O", "8f", 0.0707, 0.3906, 0.4553], ["O", "8f", 0.1464, 0.4444, 0.1671], ["O", "8f", 0.2075, 0.0448, 0.9465], ["O", "8f", 0.2468, 0.0642, 0.6263]], "relaxed_in": "r²SCAN", "starting_structure": "a calculated one from the Materials Project"}, "values": {"electronic_permittivity": 4.18, "refractive_index": 2.04, "principal_refractive_indices": [1.915, 2.022, 2.186], "birefringence": 0.272, "reflectance_below_the_gap": 0.118, "electronic_polarisability_Å3_per_formula_unit": 30.4, "electronic_permittivity_tensor": [[4.52, 0, -0.47], [0, 4.09, 0], [-0.47, 0, 3.92]], "born_charges_e": [{"site": "Y", "mean": 4.27, "tensor": [[3.95, 0.09, -0.43], [-0.04, 4.42, 0.21], [-0.22, -0.09, 4.43]]}, {"site": "Te1", "mean": 4.19, "tensor": [[5.56, -0.69, -1.15], [-0.04, 3.31, 0.59], [-1.27, 0.88, 3.69]]}, {"site": "Te2", "mean": 3.74, "tensor": [[4.54, 0.87, -0.36], [0.42, 3.83, -0.47], [-0.36, -0.53, 2.85]]}, {"site": "O1", "mean": -2.62, "tensor": [[-4.47, 0, 1.13], [0, -1.52, 0], [1.93, 0, -1.86]]}, {"site": "O2", "mean": -2.23, "tensor": [[-2.27, -0.37, -0.3], [-0.45, -1.93, -0.69], [-0.35, -0.44, -2.49]]}, {"site": "O3", "mean": -2.14, "tensor": [[-2.23, 0.34, 0.9], [0.38, -2.09, -0.98], [0.44, -0.83, -2.11]]}, {"site": "O4", "mean": -2.03, "tensor": [[-1.63, 0.66, 0.4], [0.24, -2.6, -0.88], [0.12, -0.48, -1.86]]}, {"site": "O5", "mean": -2.07, "tensor": [[-1.97, -0.28, -0.04], [-0.31, -2.3, -1.17], [-0.12, -0.78, -1.95]]}, {"site": "O6", "mean": -2.41, "tensor": [[-3.72, -0.7, 0.42], [-0.9, -1.89, -0.31], [0.79, -0.02, -1.63]]}]}, "ground_state": {"method": "r²SCAN", "program": "dft", "energy_above_hull_meV_per_atom": 0, "magnetic_order": "none"}, "notes_on_the_results": {"notes": ["The field's k-mesh was a little too coarse. So HSE06's response is corrected by two thirds of the change that r²SCAN shows from that mesh to a converged one, since HSE06's electronic permittivity changed by about that share in our tests. Uncorrected, the mean electronic permittivity is 4.16."]}, "run_times": {"this_property": ["HSE06 single point (34 atoms, 9 k-points): 33 s on 16 vCPUs (AMD EPYC).", "HSE06 DFPT permittivity and Born charges with their ground state (34 atoms, 9 k-points): 14 min on 32 vCPUs (AMD EPYC).", "r²SCAN DFPT permittivity and Born charges with their ground state (34 atoms, 9 k-points): 2.0 min on 16 vCPUs (AMD EPYC).", "r²SCAN DFPT permittivity and Born charges with their ground state (34 atoms, 25 k-points, further k-points of its own for the field's response): 52 s on 16 vCPUs (AMD EPYC).", "Together these used 8.1 vCPU-hours."]}}